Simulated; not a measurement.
{"formula": "Ti12AgIn3", "space_group": "P4/mmm", "property": "Bader charges", "method": {"name": "r²SCAN, with Bader's analysis of the density", "program": "our DFT code", "known_error": "In our tests on over 100 crystals, our DFT code's and VASP's mean charges of an element differed by 0.01 e in the median, and by about 0.3 e at most, in perchlorates, where our DFT code's match a calculation with all the electrons."}, "notes": ["Sites are numbered by element in the order of the structure's list, and are given only where an element's atoms differ by 0.05 e or more.", "A Bader charge is not an oxidation state: in a salt it's usually smaller, and in an alloy it also counts how the atoms share the space.", "Our own script averages the atoms' charges, and gives any maximum of the density on a bond between two like atoms of a non-metal or metalloid to those atoms.", "The remaining notes are on the crystal's structure and ground state.", "r²SCAN can give a metal moments that are too large, or that the real one lacks, and can choose the wrong order."], "caution": "Some of these results are doubtful; see the notes after them.", "structure": {"cell": {"a": 4.217, "c": 16.512}, "sites": [["Ti", "1a", 0, 0, 0], ["Ti", "1b", 0, 0, 0.5], ["Ti", "2g", 0, 0, 0.245], ["Ti", "4i", 0, 0.5, 0.119], ["Ti", "4i", 0, 0.5, 0.3724], ["Ag", "1c", 0.5, 0.5, 0], ["In", "1d", 0.5, 0.5, 0.5], ["In", "2h", 0.5, 0.5, 0.246]], "relaxed_in": "r²SCAN", "starting_structure": "a calculated one from the Alexandria database"}, "values": {"mean_charges_e": null}, "ground_state": {"method": "r²SCAN", "program": "our DFT code", "energy_above_hull_meV_per_atom": 32, "magnetic_order": "ferromagnetic"}, "notes_on_the_results": {"notes": ["A run for this analysis departs from the ground state's: the energy differs by over 25 meV per atom and a moment differs by 1.02 μB. So one of the two isn't converged, or they are in different states. For that reason its figures, which follow, don't count as the crystal's values.", "Bader charges, in e, as each element's mean: Ti +0.57, Ag −2.00 and In −1.63.", "Where an element's atoms differ, their charges by site are: Ti1 +0.55, Ti2 +0.54, Ti3 +0.56, Ti4 +0.62 and Ti5 +0.55.", "The atoms' regions have mean volumes, in Å³, of: Ti 15.3, Ag 26.3 and In 27.9."]}, "run_times": {"this_property": ["Our DFT code, r²SCAN single point with Bader charges (16 atoms, 726 k-points, spin-polarised): 2.9 min on 16 vCPUs (Intel Xeon)."]}}